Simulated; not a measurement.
{"formula": "MgHgSn2P4", "space_group": "I-4", "property": "point defect", "of": {"defect": "interstitial H"}, "method": {"name": "HSE06 supercell at one k-point, with the atoms held where r²SCAN+rVV10 left them after a search in PBEsol, and corrected for its size", "program": "VASP 6.6.1, with our DFT code for the band gap and the permittivities, and pydefect 0.10.1 for the correction"}, "notes": ["Charges from +1 to −1 were calculated, in a supercell of 48 atoms whose images lie 10.9 Å apart. There, at one mean-value k-point, away from Γ, VASP relaxed ten defect structures with PBEsol, and then, with r²SCAN+rVV10, the best at each charge that the defect held. A relaxation stops, often at its first step in the second functional, once it is predicted to gain under 4 meV more in the first or 8 meV in the second, and that gain is counted. One that runs out of steps may have up to 50 meV left. The size correction (after Kumagai and Oba) uses a static permittivity of 13.6 to 13.9 by axis.", "Only its likeliest places were calculated, so a lower one may have been missed. Only the nearest neighbours are listed, so longer bonds may be left out.", "The remaining notes are on the crystal's structure and ground state.", "Without spin–orbit coupling, a narrow gap in r²SCAN+rVV10 of a compound of Sb, Te, Hg or Tl can be too wide as well as too narrow."], "caution": "Some of these results are doubtful; see the notes after them.", "values": {"host_band_gap_eV": 1.35, "stable_charges": [1, -1], "further_charges_may_be_stable": true, "transition_levels": [{"charges": "+1/-1", "above_valence_band_eV": 1.32, "below_conduction_band_eV": 0.03}]}, "structure": {"cell": {"a": 5.889, "c": 11.505}, "sites": [["Mg", "2a", 0, 0, 0], ["Hg", "2c", 0, 0.5, 0.25], ["Sn", "2b", 0, 0, 0.5], ["Sn", "2d", 0, 0.5, 0.75], ["P", "8g", 0.2457, 0.2527, 0.6237]], "relaxed_in": "r²SCAN+rVV10", "starting_structure": "a calculated one from the Open Quantum Materials Database"}, "ground_state": {"method": "r²SCAN+rVV10", "program": "our DFT code", "energy_above_hull_meV_per_atom": 43, "magnetic_order": "none"}, "notes_on_the_results": {"notes": ["VASP then ran HSE06 on three of the defect's structures and on the perfect cell, with the atoms held. Those are the states that were stable in r²SCAN or might become so, and the hybrid hasn't tested any other charge. The valence-band top is the perfect cell's highest level, moved by r²SCAN's step from its k-point to the true top, and the gap of 1.3 eV is HSE06's by our DFT code. These values leave out spin–orbit coupling, which narrows the ground state's gap by 0.02 eV.", "As the Fermi level rises through the gap, the defect's charge goes from +1 to −1. (+1/−1) lies 1.32 eV above the valence-band top and 0.03 eV below the conduction-band bottom. It takes more than one electron at once, but there the charge 0 lies 0.02 eV higher by a hydrogen-like estimate, so near that a negative U isn't shown.", "Counting from the valence-band top, the study from r²SCAN+rVV10's energies, in the same gap, has (+1/−1) at 1.22 eV.", "At a charge of +1, it has 1 P at 1.44 Å. At a charge of −1, it has 1 P at 1.40 Å, and one P atom has moved 0.9 Å towards it.", "The level (+1/−1) lies so near the conduction-band bottom that the charge −1 may not be stable."], "on_the_method": {"known_error": "This sort of defect wasn't checked systematically, but donors' levels deeper than 0.1 eV were 0.3 eV from measured ones on average, and anion vacancies' 0.5 eV."}}, "run_times": {"this_property": ["Our DFT code, r²SCAN single point, 2 runs (8 atoms): 6 s (4×4×4 k-mesh) and 10 s (200 k-points) on 4 vCPUs (AMD EPYC).", "Our DFT code, r²SCAN single point with band energies, 2 runs (8 atoms, 4×4×4 k-mesh): 6 s (bands at 18 k-points) and 11 s (bands at 62 k-points) on 4 vCPUs (AMD EPYC).", "Our DFT code, HSE06 single point with band energies (8 atoms, 75 k-points, bands at 2 k-points): 27 s on 16 vCPUs (AMD EPYC 9R45).", "Our DFT code, r²SCAN single point with band energies (8 atoms, 5×5×5 k-mesh, bands at 4 k-points): 28 s on 4 vCPUs (AMD EPYC 7R43).", "Our DFT code, r²SCAN DFPT Γ-point phonons, permittivity and Born charges with their ground state (8 atoms, 128 k-points, 9×9×9 k-mesh for the density and further k-points of its own for the field's response): 85 s on 16 vCPUs (Intel Xeon).", "pydefect, finite-size charge corrections, 13 runs: 2 to 3 s each on 4 vCPUs, summing to 27 s.", "Its runs, timed or not, include those on the perfect crystal, and the semilocal search for the defect's structures."]}}